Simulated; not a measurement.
{"material": "amorphous Si₅₃B₃₈Zn₉ oxide", "family": "silicate glasses and oxynitrides", "design": {"base": "Si", "second": "B", "second_percent": 38, "third": "Zn", "third_percent": 9, "fourth": null, "fourth_percent": 0, "nitrogen": 0}, "nominal_atomic_percent": {"B": 13.97, "O": 63.24, "Si": 19.49, "Zn": 3.31}, "method": "One cell of this glass, which learned potentials quenched from the melt and DFT then relaxed. One cell's values scatter about the glass's. Springs kept the hot anions from pairing. So fast a quench leaves more disorder than a real glass has, and the composition may really crystallise or unmix. VASP then calculated the cells in r²SCAN+rVV10 at one k-point, without spin. A cell counts as relaxed if no force is over 0.15 eV/Å. A learned potential proposes how the ions follow a strain or a field, and directions in which it slides are pinned. That can leave one cell's modulus a fifth too high. The moduli are Voigt's averages, an upper bound. Neighbours are counted within 1.32 times the cation's usual distance to its three nearest anions, and their means are over the cations. The mean bond length averages each kind of bond's median. The formation energy is from the elements' crystals and molecules, whose runs had their own cutoff and k-meshes, with no correction. The electrons' responses are plain r²SCAN's. The spectrum is of independent electrons on a finer mesh, with the empty bands raised by HSE06's shift. Tauc's line is fitted where α is 30,000 to 200,000 per cm, and no gap is given where it ends well below the cells' lowest transitions. The index is at 633 nm, from ε∞ in a finite field, with that spectrum's dispersion.", "check_against_measurements": {"summary": "Against measurements on dense films and bulk glasses of oxides and oxynitrides, this method's mean error, and its root-mean-square error in a change, were: density 1% low and 5% (45 cases); Young's modulus 18% low and 21% (29 cases); index 1% high and 3% (34 cases); dielectric constant κ 3% low and 37% (76 cases); Tauc gap 13% low and 23% (31 cases, and 1 with no value). Over amorphous materials of all sorts, they were 1% high and 2% for 50 bond lengths, and 1% high and 13% for 53 coordination numbers. No formation energy or thermal conductivity was compared.", "properties": {"density": {"bar": "met", "least_change_taken_as_resolved": "12%"}, "Young's modulus": {"bar": "missed, with an error in a change of 21% (23% among films), against a bar of 11% and 64% for predicting no change", "least_change_taken_as_resolved": "26%"}, "refractive index": {"bar": "missed, with an error in a change of 4.1% among films, against a bar of 3.5% and 19% for predicting no change", "least_change_taken_as_resolved": "7%"}, "dielectric constant κ": {"bar": "missed, with an error in a change of 37% (45% among films), against a bar of 15% and 90% for predicting no change", "least_change_taken_as_resolved": "57%"}, "Tauc gap": {"bar": "missed, with an error in a change of 23%, against a bar of 9% and 39% for predicting no change", "least_change_taken_as_resolved": "26%"}, "mean bond length": {"bar": "missed, with an error in a change of 2.7% among films, against a bar of 2% and 22% for predicting no change", "least_change_taken_as_resolved": "4%"}, "mean coordination number": {"bar": "missed, with an error in a change of 13% (15% among films), against a bar of 10% and 69% for predicting no change", "least_change_taken_as_resolved": "17%"}}}, "atoms_in_the_cell": {"B": 14, "O": 63, "Si": 19, "Zn": 4}, "density_g_per_cm3": 2.363, "youngs_modulus_gpa": 39.02, "mean_coordination": 3.622, "mean_bond_length_angstrom": 1.577, "formation_energy_ev_per_atom": -2.678, "static_dielectric_constant": 4.389, "refractive_index": 1.501, "tauc_gap_ev": 5.845, "bulk_modulus_gpa": 23.128, "shear_modulus_gpa": 16.007, "electronic_dielectric_constant": 2.227, "hse06_gap_between_levels_at_gamma_ev": 5.893, "failures": [], "structure_from_the_learned_potential": {"cubic_cell_side_angstrom": 11.167, "positions_angstrom": {"B": [[4.341, 4.422, 6.718], [7.825, 7.999, 3.403], [3.925, 1.759, 4.636], [8.671, 7.461, 0.201], [2.001, 9.243, 11.143], [7.811, 10.001, 7.571], [11.166, 1.261, 5.41], [6.551, 9.991, 3.872], [1.386, 2.595, 1.182], [6.491, 2.708, 1.812], [10.821, 8.985, 0.589], [0.242, 3.526, 4.658], [7.146, 8.594, 6.646], [6.116, 1.16, 3.599]], "O": [[1.979, 2.437, 11.022], [1.015, 9.279, 7.673], [6.199, 2.878, 0.513], [9.036, 4.795, 3.1], [3.471, 0.509, 4.969], [6.588, 7.554, 6.012], [5.603, 8.648, 0.852], [6.554, 10.106, 10.136], [3.004, 4.559, 7.185], [0.489, 3.723, 1.254], [8.684, 6.333, 0.95], [1.137, 4.33, 4.046], [0.861, 0.25, 5.751], [0.374, 2.151, 4.442], [7.696, 9.235, 3.977], [2.111, 7.068, 6.573], [0.514, 1.286, 1.392], [6.716, 3.79, 2.618], [0.782, 5.536, 8.157], [9.626, 8.437, 0.329], [5.148, 1.971, 4.114], [5.392, 9.503, 3.318], [2.161, 1.58, 8.443], [3.582, 8.809, 7.745], [6.562, 9.833, 6.939], [10.86, 10.103, 1.419], [2.404, 9.366, 5.373], [4.742, 5.639, 0.705], [7.631, 7.694, 10.53], [7.249, 3.905, 9.531], [0.248, 0.707, 9.766], [4.934, 5.59, 6.313], [8.19, 2.89, 4.703], [10.443, 3.942, 5.536], [4.64, 3.412, 9.62], [9.477, 5.107, 8.904], [2.204, 5.868, 1.093], [3.007, 8.812, 10.348], [3.182, 6.47, 8.968], [3.083, 2.824, 4.736], [2.367, 2.631, 2.222], [1.561, 10.803, 3.291], [5.299, 7.858, 9.519], [0.162, 5.601, 10.665], [6.609, 0.105, 4.289], [6.327, 1.417, 9.436], [0.796, 8.575, 11.121], [9.996, 1.408, 6.089], [0.182, 3.273, 9.279], [8.412, 8.777, 7.228], [7.331, 5.527, 7.462], [3.547, 4.852, 3.082], [8.417, 0.744, 10.901], [2.197, 10.337, 0.782], [4.032, 7.342, 2.536], [8.233, 10.981, 8.385], [6.752, 7.366, 2.819], [4.922, 3.233, 6.831], [9.064, 7.438, 3.34], [7.087, 5.262, 4.815], [11.017, 6.184, 2.07], [8.563, 3.206, 7.33], [6.581, 1.443, 2.347]], "Si": [[7.718, 4.177, 3.81], [2.106, 10.835, 4.81], [9.253, 2.869, 5.931], [2.243, 5.903, 7.66], [1.067, 10.965, 1.779], [7.432, 0.252, 9.763], [1.192, 2.054, 9.675], [6.117, 2.889, 10.083], [6.503, 5.941, 6.147], [3.66, 5.9, 1.846], [5.398, 8.176, 2.373], [2.217, 8.673, 6.825], [0.69, 5.301, 0.999], [9.442, 6.176, 2.386], [2.53, 3.657, 3.46], [11.014, 4.855, 9.277], [3.754, 8.052, 9.146], [8.144, 4.431, 8.311], [6.298, 8.593, 10.577]], "Zn": [[0.894, 11.024, 8.153], [10.179, 0.774, 0.117], [4.173, 5.134, 10.218], [3.783, 2.43, 8.079]]}}, "structure_relaxed_by_dft": {"cubic_cell_side_angstrom": 11.115, "positions_angstrom": {"B": [[4.31, 4.332, 6.659], [7.801, 7.956, 3.437], [3.936, 1.803, 4.654], [8.644, 7.399, 0.196], [2.016, 9.201, 11.086], [7.73, 9.988, 7.489], [0.004, 1.252, 5.419], [6.557, 9.976, 3.899], [1.391, 2.6, 1.178], [6.446, 2.698, 1.816], [10.782, 8.937, 0.581], [0.221, 3.519, 4.661], [7.064, 8.564, 6.583], [6.128, 1.185, 3.64]], "O": [[1.979, 2.432, 10.96], [1.042, 9.203, 7.626], [6.078, 2.834, 0.532], [9.047, 4.742, 3.096], [3.47, 0.547, 4.96], [6.502, 7.508, 5.979], [5.627, 8.618, 0.843], [6.521, 10.025, 10.013], [2.983, 4.484, 7.151], [0.508, 3.739, 1.252], [8.642, 6.279, 0.964], [1.112, 4.332, 4.048], [0.886, 0.255, 5.762], [0.367, 2.142, 4.443], [7.685, 9.19, 4.028], [2.128, 7.001, 6.489], [0.51, 1.305, 1.383], [6.703, 3.796, 2.591], [0.755, 5.49, 8.07], [9.591, 8.378, 0.347], [5.169, 2.011, 4.148], [5.405, 9.521, 3.296], [2.145, 1.539, 8.393], [3.603, 8.74, 7.674], [6.479, 9.814, 6.85], [10.812, 10.075, 1.396], [2.436, 9.325, 5.325], [4.768, 5.64, 0.72], [7.62, 7.629, 10.451], [7.194, 3.871, 9.536], [0.242, 0.671, 9.718], [4.882, 5.501, 6.213], [8.15, 2.837, 4.671], [10.368, 3.922, 5.55], [4.569, 3.419, 9.575], [9.403, 5.083, 8.859], [2.23, 5.869, 1.035], [3.023, 8.779, 10.284], [3.142, 6.422, 8.909], [3.087, 2.867, 4.741], [2.372, 2.635, 2.228], [1.554, 10.778, 3.283], [5.278, 7.758, 9.472], [0.166, 5.587, 10.586], [6.63, 0.135, 4.334], [6.227, 1.408, 9.386], [0.812, 8.526, 11.067], [9.954, 1.396, 6.112], [0.166, 3.245, 9.225], [8.333, 8.752, 7.168], [7.219, 5.502, 7.464], [3.518, 4.876, 3.075], [8.347, 0.746, 10.822], [2.205, 10.299, 0.777], [4.004, 7.369, 2.519], [8.153, 10.983, 8.285], [6.715, 7.344, 2.851], [4.91, 3.149, 6.794], [9.033, 7.38, 3.363], [7.108, 5.234, 4.808], [10.997, 6.193, 2.048], [8.458, 3.186, 7.309], [6.574, 1.444, 2.373]], "Si": [[7.71, 4.146, 3.79], [2.121, 10.801, 4.792], [9.18, 2.837, 5.93], [2.225, 5.842, 7.589], [1.074, 10.937, 1.769], [7.359, 0.258, 9.679], [1.175, 2.026, 9.627], [6.031, 2.875, 10.055], [6.444, 5.897, 6.11], [3.663, 5.914, 1.838], [5.389, 8.178, 2.368], [2.235, 8.605, 6.758], [0.711, 5.31, 0.968], [9.427, 6.135, 2.389], [2.513, 3.675, 3.462], [10.946, 4.83, 9.209], [3.742, 7.993, 9.084], [8.056, 4.41, 8.297], [6.285, 8.52, 10.501]], "Zn": [[0.909, 10.966, 8.072], [10.113, 0.737, 0.106], [4.125, 5.139, 10.198], [3.785, 2.356, 8.063]]}}, "run_times": ["melt and quench on the learned potential PET-MAD-S 1.6 (with VASP's single points, to correct its pressure), 6 runs (98 to 103 atoms): 3,967 to 7,510 s each on 4 vCPUs (AMD EPYC, Intel Xeon).", "r²SCAN+rVV10 relaxation in VASP, 6 runs (98 to 103 atoms): 442 to 1,000 s each on 16 vCPUs (AMD EPYC, Intel Xeon).", "r²SCAN response to a field in VASP, 4 runs (98 to 101 atoms): 988 to 1,672 s each on 16 vCPUs (AMD EPYC).", "r²SCAN response to a field in VASP (again, by damped steps, as the Born charges had missed their sum rule), 2 runs (100 to 101 atoms): 1,908 to 4,777 s each on 16 vCPUs (AMD EPYC).", "r²SCAN+rVV10 force constants in VASP, 4 runs (98 to 101 atoms): 846 to 1,333 s each on 16 vCPUs (AMD EPYC, Intel Xeon).", "r²SCAN+rVV10 elastic constants in VASP, 6 runs (98 to 103 atoms): 1,621 to 2,292 s each on 16 vCPUs (AMD EPYC, Intel Xeon).", "HSE06 levels in VASP, 4 runs (98 to 101 atoms): 115 to 269 s each on 16 vCPUs (AMD EPYC, Intel Xeon).", "r²SCAN optical spectrum in VASP, 4 runs (98 to 101 atoms): 362 to 707 s each on 16 vCPUs (AMD EPYC, Intel Xeon)."]}